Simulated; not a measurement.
{"formula": "Zr4Co2In5", "space_group": "P2/m", "property": "Bader charges", "method": {"name": "r²SCAN, with Bader's analysis of the density", "program": "our DFT code", "known_error": "In our tests on over 100 crystals, our DFT code's and VASP's mean charges of an element differed by 0.01 e in the median, and by about 0.3 e at most, in perchlorates, where our DFT code's match a calculation with all the electrons."}, "notes": ["Sites are numbered by element in the order of the structure's list, and are given only where an element's atoms differ by 0.05 e or more.", "A Bader charge is not an oxidation state: in a salt it's usually smaller, and in an alloy it also counts how the atoms share the space.", "Our own script averages the atoms' charges, and gives any maximum of the density on a bond between two like atoms of a non-metal or metalloid to those atoms.", "Electrons between the atoms, as in an electride, count as an atom's unless the density has a maximum there.", "The remaining notes are on the crystal's structure and ground state.", "r²SCAN can give a metal moments that are too large, or that the real one lacks, and can choose the wrong order."], "structure": {"cell": {"a": 7.512, "b": 3.269, "c": 9.125, "beta": 94.74}, "sites": [["Zr", "2m", 0.2963, 0, 0.561], ["Zr", "2m", 0.3179, 0, 0.154], ["Co", "2n", 0.4258, 0.5, 0.3661], ["In", "1b", 0, 0.5, 0], ["In", "2n", 0.0417, 0.5, 0.3307], ["In", "2n", 0.3401, 0.5, 0.8568]], "relaxed_in": "r²SCAN", "starting_structure": "a calculated one from the Materials Project"}, "values": {"mean_charges_e": {"Zr": 1.31, "Co": -1.29, "In": -0.53}, "charges_of_unlike_sites_e": {"Zr1": 1.36, "Zr2": 1.26, "In1": -0.49, "In2": -0.53, "In3": -0.56}, "mean_basin_volumes_Å3": {"Zr": 15.9, "Co": 17.1, "In": 25.1}}, "ground_state": {"method": "r²SCAN", "program": "our DFT code", "energy_above_hull_meV_per_atom": 0, "magnetic_order": "antiferromagnetic"}, "run_times": {"this_property": ["Our DFT code, r²SCAN single point with Bader charges (22 atoms, 200 k-points, spin-polarised): 1.9 min on 16 vCPUs (AMD EPYC)."]}}